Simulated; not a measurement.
{"material": "Hf0.75Zr0.25O2 with Al on 6.25% of the cation sites and compensating vacancies on 1.56% of the O sites, stress-free", "series": ["Fluorite oxides with 2 Al on cation sites and 1 anion vacancy, in a cell of 32 formula units, stress-free: the host changes", "Hf0.75Zr0.25O2 with 2 X on cation sites and 1 anion vacancy, in a cell of 32 formula units, stress-free: the element X changes", "Hf0.75Zr0.25O2 with 2n Al on cation sites and n anion vacancies, in a cell of 32 formula units, stress-free: the number n changes"], "method": "Plane-wave PAW DFT in our DFT code, with static nuclei, in a neutral periodic cell of 32 formula units, Hf23Zr7Al2O63. Structures were searched with the learned potential PET-MAD, which also proposed the steps, and relaxed on r²SCAN+rVV10's forces at the k-point (¼, ¼, ¼). Values in r²SCAN, PBEsol and LDA are each relaxed again in that functional, on its own lattice, and HSE06's are single points on the r²SCAN+rVV10 structures. Energies, gaps and charges are taken on four k-points that include Γ, after a search for lower electronic states, which also tries spin in the main method, and in the others if the gap is narrow. A gap is between the last filled and the first empty level there, a defect's included. The smooth cutoff is centred at 570 eV, or 510 eV in HSE06. The cell's edges are free and its angles held, but for the monoclinic phase's own. The polar phase's long axis is a, its polar and spacer layers alternate along b, and its polar axis is c. Space groups are those of the pure oxides. Each phase was tested for a plateau by relaxing its atoms further, towards 0.001 eV/Å, and then its cell if they moved, and any fall of over 0.5 meV per formula unit was kept. The cations are in one fixed quasi-random arrangement. Coordinations are Hoppe's effective ones, with their weighted bond lengths. PET-MAD tried each compensating vacancy or guest anion on each site in turn, separately in each stress-free phase. The search for the tetragonal phase leans against forms in which Hf and Zr lose their eighth bond, and of two searches for a sevenfold phase, one that keeps it whole is preferred to one that half collapses. Two cells' levels are lined up by the mean electrostatic potential at their O atoms. There is no vibrational, surface or interface energy.", "known_errors": ["The checks against measurements give mean differences, for r²SCAN+rVV10 unless another method is named. Our marks were set beforehand. A value's is in brackets, and changes between compositions or stresses have to be within 50% of their size, with 80% going the right way.", "The polar phase's lattice constants, against measured ones of HfO2 with Ce, Y or Zr and of ZrO2: 0.6% off on 16 values (mark 1%). This met our marks.", "The HSE06 gap, against a film of Hf0.5Zr0.5O2: 6% too high on 1 value (mark 10%). This met our marks.", "The tetragonal phase's energy over the monoclinic's at 0 K, against the heats of that change in hot HfO2 and ZrO2: 28% too high on 2 values (mark 30%); the change is 98% off. This missed our marks.", "Whether the dopants with which one lab found a high remanent polarisation (Y, La, Sr, Ba, Nd, Sm and Er) favour polar over monoclinic HfO2, at 6.25%, more than those with a low one (Al, Ga, In, Mg, Co and Ni): 42 of 42 pairs go the right way. This met our marks. The order within either group wasn't tested.", "Which way HfO2's phases move with more Y, Sr, Ba, Mg or Ce, against experiment: 5 of 6 go the right way. This met our marks. The wrong one is Mg's.", "Other dopants weren't checked, nor the effects of vacancies or strain.", "VASP's r²SCAN+rVV10 differs by 6% on 23 energies (of 36 meV per formula unit on average).", "In undoped crystals, on 33 energies (of 47 meV per formula unit on average), the differences from the RPA are 6% for r²SCAN+rVV10, 33% for r²SCAN, 13% for PBEsol, 35% for LDA and 50% for HSE06.", "A doped cell's stress-free phases are searched twice, the second time harder. So a lower form may remain.", "Another quasi-random arrangement of the dopants changed 84 energies between phases by 24% on average, and 28 meV per formula unit at most."], "doubts": ["Some of these results are doubtful; see the notes after them."], "energy_over_the_polar_phase_meV_per_formula_unit": {"monoclinic (P2₁/c)": {"r²SCAN+rVV10": -38.8, "r²SCAN": -55.4, "PBEsol": -54.7, "LDA": -42.7, "HSE06": -65.9, "methods_agree_on_the_sign": "yes"}, "antipolar orthorhombic (Pbca)": {"r²SCAN+rVV10": -3.3, "r²SCAN": 1.8, "PBEsol": -1.8, "LDA": -4.5, "HSE06": 5.7, "methods_agree_on_the_sign": "no"}, "tetragonal (P4₂/nmc)": {"r²SCAN+rVV10": 23.3, "r²SCAN": 23.7, "PBEsol": 23.8, "LDA": 18.4, "HSE06": 21.0, "methods_agree_on_the_sign": "yes"}, "non-polar orthorhombic (Pbcn)": {"r²SCAN+rVV10": 59.6, "r²SCAN": 23.0, "PBEsol": 58.4, "HSE06": 4.6, "methods_agree_on_the_sign": "yes among these, but there is no value in LDA"}}, "lowest_of_these": {"r²SCAN+rVV10": "monoclinic", "r²SCAN": "monoclinic", "PBEsol": "monoclinic", "LDA": "monoclinic", "HSE06": "monoclinic"}, "r²SCAN+rVV10_over_the_polar_phase_in_two_other_quasi_random_arrangements_searched_once_meV_per_formula_unit": [{"monoclinic": -41.0, "antipolar": -27.4, "tetragonal": 12.2, "Pbcn": 43.0}, {"monoclinic": -45.0, "antipolar": -12.0, "tetragonal": 15.5, "Pbcn": 56.1}], "changes": {"from": "Hf0.75Zr0.25O2, stress-free", "the monoclinic (P2₁/c) phase's energy over the polar phase's, in meV per formula unit": {"r²SCAN+rVV10": 2.7, "r²SCAN": 3.3, "PBEsol": 3.9, "LDA": 4.1, "HSE06": 1.6, "methods_agree_on_the_sign": "too close to tell"}, "the antipolar orthorhombic (Pbca) phase's energy over the polar phase's, in meV per formula unit": {"r²SCAN+rVV10": 15.0, "r²SCAN": 16.3, "PBEsol": 13.6, "LDA": 12.8, "HSE06": 17.7, "methods_agree_on_the_sign": "yes"}, "the tetragonal (P4₂/nmc) phase's energy over the polar phase's, in meV per formula unit": {"r²SCAN+rVV10": -44.2, "r²SCAN": -45.7, "PBEsol": -39.0, "LDA": -35.3, "HSE06": -44.6, "methods_agree_on_the_sign": "yes"}, "the non-polar orthorhombic (Pbcn) phase's energy over the polar phase's, in meV per formula unit": {"r²SCAN+rVV10": -17.7, "r²SCAN": -10.6, "PBEsol": -15.8, "HSE06": -2.8, "methods_agree_on_the_sign": "yes among these, but there is no value in LDA"}, "the polar phase's gap, in eV": {"r²SCAN+rVV10": -0.55, "r²SCAN": -0.51, "PBEsol": -0.45, "LDA": -0.48, "HSE06": -0.57, "methods_agree_on_the_sign": "yes"}, "the polar phase's last filled and first empty levels, in eV": {"HSE06": [0.05, -0.52]}}, "phases": {"polar orthorhombic (Pca2₁)": {"search": "PET-MAD relaxed 91 starts, of which 90 kept this phase, and r²SCAN+rVV10 refined 15.", "r²SCAN+rVV10": {"a_b_c_A": [5.233, 5.007, 5.041], "volume_per_cation_site_A3": 33.03, "by_element": {"Al": {"coordination": 5.0, "bond_A": 1.9, "bader_charge_e": 2.59}, "Hf": {"coordination": 6.6, "bond_A": 2.124, "bader_charge_e": 2.73}, "Zr": {"coordination": 6.6, "bond_A": 2.133, "bader_charge_e": 2.68}, "O": {"coordination": 3.3, "bond_A": 2.109, "bader_charge_e": -1.38}}, "mean_anion_shifts_from_fluorite_A": {"tetragonal_along_a": 0.355, "polar_along_c": 0.239, "antipolar_along_c": 0.252}, "rms_shift_from_the_pure_phase_A": 0.15}, "r²SCAN": {"a_b_c_A": [5.255, 5.019, 5.055]}, "PBEsol": {"a_b_c_A": [5.226, 5.005, 5.038]}, "LDA": {"a_b_c_A": [5.175, 4.967, 4.995]}, "gap_eV": {"r²SCAN+rVV10": 4.13, "r²SCAN": 4.16, "PBEsol": 3.67, "LDA": 3.66, "HSE06": 5.25}, "lowest_sites_found": [{"what": "anion vacancy", "bonded_sites": ["Al", "Hf", "Zr"], "nearest_dopant_A": 2.1}]}, "monoclinic (P2₁/c)": {"search": "PET-MAD relaxed 91 starts, of which 91 kept this phase, and r²SCAN+rVV10 refined 13.", "r²SCAN+rVV10": {"a_b_c_A": [5.281, 5.102, 5.145], "angles_deg": [90.0, 90.0, 99.3], "volume_per_cation_site_A3": 34.2, "by_element": {"Al": {"coordination": 5.2, "bond_A": 1.923, "bader_charge_e": 2.59}, "Hf": {"coordination": 6.6, "bond_A": 2.12, "bader_charge_e": 2.72}, "Zr": {"coordination": 6.5, "bond_A": 2.124, "bader_charge_e": 2.68}, "O": {"coordination": 3.3, "bond_A": 2.109, "bader_charge_e": -1.37}}}, "r²SCAN": {"a_b_c_A": [5.306, 5.121, 5.148], "angles_deg": [90.0, 90.0, 99.4]}, "PBEsol": {"a_b_c_A": [5.277, 5.102, 5.145], "angles_deg": [90.0, 90.0, 99.6]}, "LDA": {"a_b_c_A": [5.223, 5.056, 5.109], "angles_deg": [90.0, 90.0, 99.5]}, "gap_eV": {"r²SCAN+rVV10": 4.4, "r²SCAN": 4.44, "PBEsol": 3.84, "LDA": 3.8, "HSE06": 5.52}, "last_filled_and_first_empty_levels'_shifts_from_the_polar_phase_eV": {"HSE06": [0.07, 0.33]}, "lowest_sites_found": [{"what": "anion vacancy", "bonded_sites": ["Al", "Hf", "Zr"], "nearest_dopant_A": 2.1}]}, "antipolar orthorhombic (Pbca)": {"search": "PET-MAD relaxed 91 starts, of which 91 kept this phase, and r²SCAN+rVV10 refined 14.", "r²SCAN+rVV10": {"a_b_c_A": [5.2, 4.988, 5.049], "volume_per_cation_site_A3": 32.74, "by_element": {"Al": {"coordination": 4.8, "bond_A": 1.909, "bader_charge_e": 2.59}, "Hf": {"coordination": 6.8, "bond_A": 2.131, "bader_charge_e": 2.73}, "Zr": {"coordination": 6.5, "bond_A": 2.133, "bader_charge_e": 2.68}, "O": {"coordination": 3.3, "bond_A": 2.114, "bader_charge_e": -1.38}}}, "r²SCAN": {"a_b_c_A": [5.21, 5.002, 5.063]}, "PBEsol": {"a_b_c_A": [5.198, 4.984, 5.044]}, "LDA": {"a_b_c_A": [5.157, 4.944, 5.0]}, "gap_eV": {"r²SCAN+rVV10": 4.21, "r²SCAN": 4.27, "PBEsol": 3.72, "LDA": 3.68, "HSE06": 5.36}, "last_filled_and_first_empty_levels'_shifts_from_the_polar_phase_eV": {"HSE06": [0.02, 0.13]}, "lowest_sites_found": [{"what": "anion vacancy", "bonded_sites": ["Al", "Zr", "Zr"], "nearest_dopant_A": 2.1}]}, "tetragonal (P4₂/nmc)": {"search": "PET-MAD relaxed 115 starts, of which 115 kept this phase, and r²SCAN+rVV10 refined 18.", "r²SCAN+rVV10": {"a_b_c_A": [5.17, 5.051, 5.055], "volume_per_cation_site_A3": 33.01, "by_element": {"Al": {"coordination": 4.3, "bond_A": 1.825, "bader_charge_e": 2.58}, "Hf": {"coordination": 6.5, "bond_A": 2.126, "bader_charge_e": 2.73}, "Zr": {"coordination": 6.6, "bond_A": 2.144, "bader_charge_e": 2.69}, "O": {"coordination": 3.1, "bond_A": 2.104, "bader_charge_e": -1.38}}, "rms_shift_from_the_pure_phase_A": 0.26, "share_of_Hf_and_Zr_with_eight_bonds_of_those_that_vacancies_allow": 0.69}, "r²SCAN": {"a_b_c_A": [5.193, 5.062, 5.066]}, "PBEsol": {"a_b_c_A": [5.161, 5.049, 5.052]}, "LDA": {"a_b_c_A": [5.103, 5.008, 5.011]}, "gap_eV": {"r²SCAN+rVV10": 4.63, "r²SCAN": 4.67, "PBEsol": 4.1, "LDA": 4.06, "HSE06": 5.79}, "last_filled_and_first_empty_levels'_shifts_from_the_polar_phase_eV": {"HSE06": [-0.04, 0.5]}, "lowest_sites_found": [{"what": "anion vacancy", "bonded_sites": ["Al", "Hf", "Hf", "Zr"], "nearest_dopant_A": 2.1}]}, "non-polar orthorhombic (Pbcn)": {"search": "PET-MAD relaxed 91 starts, of which 91 kept this phase, and r²SCAN+rVV10 refined 16.", "r²SCAN+rVV10": {"a_b_c_A": [5.623, 4.924, 5.161], "volume_per_cation_site_A3": 35.72, "by_element": {"Al": {"coordination": 5.4, "bond_A": 1.903, "bader_charge_e": 2.6}, "Hf": {"coordination": 5.8, "bond_A": 2.078, "bader_charge_e": 2.73}, "Zr": {"coordination": 5.6, "bond_A": 2.087, "bader_charge_e": 2.69}, "O": {"coordination": 2.9, "bond_A": 2.067, "bader_charge_e": -1.38}}}, "r²SCAN": {"a_b_c_A": [5.683, 4.911, 5.19]}, "PBEsol": {"a_b_c_A": [5.634, 4.92, 5.161]}, "gap_eV": {"r²SCAN+rVV10": 4.26, "r²SCAN": 4.3, "PBEsol": 3.94, "HSE06": 5.46}, "last_filled_and_first_empty_levels'_shifts_from_the_polar_phase_eV": {"HSE06": [-0.26, -0.05]}, "lowest_sites_found": [{"what": "anion vacancy", "bonded_sites": ["Al", "Hf", "Zr"], "nearest_dopant_A": 2.0}]}}, "r²SCAN+rVV10_structure_of_the_polar_phase": {"cell_A": [[10.467, 0.0, 0.0], [0.0, 10.015, 0.0], [0.0, 0.0, 10.083]], "fractional_positions": {"Al": "0.9984 0.0023 0.0067; 0.2183 0.4963 0.2700", "Hf": "0.0147 0.0069 0.4996; 0.9838 0.2328 0.7583; 0.0129 0.5043 0.5022; 0.9960 0.7463 0.2484; 0.2392 0.0133 0.7436; 0.2692 0.2561 0.0168; 0.2655 0.2431 0.4986; 0.2318 0.5089 0.7460; 0.2620 0.7338 0.4886; 0.5102 0.0103 0.9987; 0.4858 0.2502 0.2526; 0.4811 0.2465 0.7509; 0.5252 0.5113 0.9951; 0.5144 0.5092 0.4960; 0.4897 0.7417 0.2497; 0.4772 0.7421 0.7435; 0.7355 0.0094 0.2451; 0.7296 0.0087 0.7487; 0.7640 0.2416 0.9982; 0.7675 0.2408 0.4999; 0.7351 0.5112 0.7459; 0.7723 0.7479 0.9988; 0.7653 0.7415 0.4963", "Zr": "0.9871 0.2383 0.2446; 0.0221 0.5067 0.0052; 0.9828 0.7457 0.7490; 0.2344 0.0105 0.2436; 0.2728 0.7270 0.0135; 0.5144 0.0077 0.4964; 0.7416 0.5078 0.2496", "O": "0.1372 0.1489 0.1271; 0.1156 0.1404 0.3784; 0.1362 0.1473 0.6303; 0.0983 0.0858 0.8811; 0.0722 0.4077 0.1847; 0.1821 0.4077 0.4298; 0.0645 0.4070 0.6826; 0.1830 0.4052 0.9205; 0.1557 0.6248 0.1384; 0.1125 0.6350 0.3756; 0.1322 0.6428 0.6246; 0.1205 0.6561 0.8825; 0.0830 0.8962 0.1321; 0.1725 0.8971 0.4069; 0.0735 0.9064 0.6718; 0.3886 0.1163 0.1273; 0.3643 0.1051 0.3751; 0.3828 0.1068 0.6269; 0.3514 0.1185 0.8782; 0.3177 0.3595 0.1880; 0.4356 0.3364 0.4346; 0.3171 0.3440 0.6764; 0.4365 0.3444 0.9324; 0.4081 0.6238 0.1099; 0.3574 0.5979 0.3584; 0.3808 0.6065 0.6167; 0.3686 0.6039 0.8691; 0.3270 0.8484 0.1731; 0.4298 0.8361 0.4262; 0.3128 0.8424 0.6666; 0.4000 0.8615 0.9103; 0.6358 0.1452 0.1233; 0.6171 0.1454 0.3728; 0.6328 0.1461 0.6246; 0.6048 0.1429 0.8749; 0.5719 0.4116 0.1764; 0.6828 0.4094 0.4304; 0.5661 0.4136 0.6800; 0.6897 0.4118 0.9244; 0.6495 0.6437 0.1235; 0.6161 0.6428 0.3732; 0.6308 0.6468 0.6211; 0.6159 0.6519 0.8716; 0.5701 0.9083 0.1716; 0.6799 0.9073 0.4224; 0.5638 0.9095 0.6764; 0.6742 0.9085 0.9271; 0.8896 0.0974 0.1143; 0.8656 0.1036 0.3716; 0.8854 0.1043 0.6231; 0.8492 0.1162 0.8675; 0.8203 0.3382 0.1757; 0.9313 0.3392 0.4268; 0.8198 0.3403 0.6797; 0.9414 0.3347 0.9356; 0.8985 0.6136 0.1258; 0.8676 0.6079 0.3749; 0.8810 0.6066 0.6241; 0.8676 0.6089 0.8758; 0.8254 0.8435 0.1783; 0.9321 0.8425 0.4235; 0.8162 0.8433 0.6731; 0.9326 0.8576 0.9218"}}, "notes_on_the_results": {"doubts": ["The cell that is listed as tetragonal is so only on average. It has distorted with the cell's own period, and only 69% of the Hf and Zr that could have eight bonds keep them. An undistorted tetragonal phase would lie higher.", "In LDA, the Pbcn phase relaxed to a structure nearer to the polar phase. It ended 0.14 Å rms from the pure polar phase, with 0 atoms over 0.7 Å from its sites, and 6% of the way to the antipolar phase."]}, "run_times": ["one phase's search with PET-MAD, and its r²SCAN+rVV10 relaxations in our DFT code, 20 runs (95 atoms): 295 to 3,218 s each on 8 vCPUs (AMD EPYC, AMD EPYC 9755, Intel Xeon, Intel Xeon 6975P-C, Intel Xeon Platinum 8488C).", "tighter r²SCAN+rVV10 relaxations of the phases in our DFT code, 15 runs (95 atoms): 59 to 346 s each on 8 vCPUs (AMD EPYC 9755).", "r²SCAN+rVV10 single points in our DFT code, with a search for lower electronic states and Bader charges (95 atoms): 2,314 s on 8 vCPUs (AMD EPYC 9755).", "the phases, bands and saddle relaxed again in r²SCAN, in our DFT code, with steps from PET-MAD (95 atoms): 6,143 s on 8 vCPUs (AMD EPYC 9755).", "tighter r²SCAN relaxations of the phases in our DFT code (95 atoms): 433 s on 8 vCPUs (AMD EPYC 9755).", "r²SCAN single points in our DFT code, with a search for lower electronic states (95 atoms): 1,106 s on 8 vCPUs (AMD EPYC 9755).", "the phases, bands and saddle relaxed again in PBEsol, in our DFT code, with steps from PET-MAD (95 atoms): 1,677 s on 8 vCPUs (AMD EPYC 9755).", "tighter PBEsol relaxations of the phases in our DFT code (95 atoms): 288 s on 8 vCPUs (AMD EPYC 9755).", "PBEsol single points in our DFT code, with a search for lower electronic states (95 atoms): 251 s on 8 vCPUs (AMD EPYC 9755).", "the phases, bands and saddle relaxed again in LDA, in our DFT code, with steps from PET-MAD (95 atoms): 2,063 s on 8 vCPUs (Intel Xeon 6975P-C).", "tighter LDA relaxations of the phases in our DFT code (95 atoms): 196 s on 8 vCPUs (AMD EPYC 9755).", "LDA single points in our DFT code, with a search for lower electronic states (95 atoms): 247 s on 8 vCPUs (AMD EPYC 9755).", "HSE06 single points in our DFT code, with a search for lower electronic states (95 atoms): 75 s on one H100.", "r²SCAN+rVV10 single points in our DFT code, with a search for lower electronic states, 2 runs (95 atoms): 314 to 363 s each on 8 vCPUs (AMD EPYC 9755)."]}